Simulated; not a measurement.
{"formula": "CrPO4", "space_group": "Pnma", "property": "band gap and magnetic moments under pressure", "method": {"name": "r²SCAN+U (U = 1 eV on Cr), from cells of slightly less and more volume with the shape and atoms relaxed, at 0 K", "program": "dft", "known_error": "In our tests of r²SCAN on nine mostly stiff crystals without moments, the gap's dE/d ln V was on average 1.0 eV from the measured one and its dE/dP 7 meV per GPa, though a soft crystal's error per GPa can be many times that, and those tests say nothing of a magnet's slopes."}, "notes": ["The remaining notes are on the crystal's structure and ground state.", "In our tests on oxides, the gap in r²SCAN with a U missed measured ones by 0.5 eV on average, and was about as often too wide as too narrow.", "r²SCAN+U can choose the wrong magnetic order, or give one to a crystal that really has none."], "values": {"gap_slope_with_pressure_meV_per_GPa": 38.7, "gap_slope_with_log_volume_eV": -4.87, "least_direct_gap_slope_with_log_volume_eV": -5.13, "log_moment_slope_with_log_volume": 0.13, "hydrostatic_bulk_modulus_GPa": 126}, "structure": {"cell": {"a": 8.623, "b": 6.275, "c": 4.674}, "sites": [["Cr", "4a", 0, 0, 0], ["P", "4c", 0.1767, 0.25, 0.4776], ["O", "4c", 0.1183, 0.25, 0.7962], ["O", "4c", 0.3587, 0.25, 0.4419], ["O", "8d", 0.1228, 0.0468, 0.3364]], "relaxed_in": "r²SCAN+U (U = 1 eV on Cr)", "starting_structure": "a calculated one from the Alexandria database"}, "ground_state": {"method": "r²SCAN+U", "program": "dft", "energy_above_hull_meV_per_atom": 13, "band_gap_eV": 2.85, "magnetic_order": "antiferromagnetic"}, "notes_on_the_results": {"notes": ["With 2% less and more volume (steps of 0.02 in ln V), and the shape and atoms relaxed, in the same magnetic order, the pressure changes by +2.60 and −2.43 GPa, which is a bulk modulus of 126 GPa. Each 1% of volume changes a by 0.14%, b by 0.46% and c by 0.40%.", "The r²SCAN+U gap changes by +97 meV when squeezed and by −98 meV when stretched, so dE/d ln V is −4.87 eV and dE/dP is 38.7 meV per GPa.", "The least direct gap changes by +102 meV when squeezed and by −103 meV when stretched, so its dE/d ln V is −5.13 eV and its dE/dP is 40.8 meV per GPa.", "The integral of the spin density's size, which is 0.52 μB per atom, changes by −0.26% when squeezed and by +0.27% when stretched, so d ln m/d ln V is 0.13.", "The remaining notes are on the crystal's structure and ground state.", "The crystal lies 13 meV per atom above another structure of this formula, a measured one (COD 1544344) in space group Imma."]}, "run_times": {"this_property": ["r²SCAN+U relaxation in a fixed cell, 6 runs (24 atoms, 144 k-points, spin-polarised): from 16 s (2 steps) to 2.5 min (6 steps) on 16 vCPUs, summing to 6.8 min.", "r²SCAN+U single point with band energies, 3 runs (24 atoms, 144 k-points, spin-polarised): from 13 s (bands at 61 k-points) to 30 s (bands at 59 k-points) on 16 vCPUs, summing to 73 s.", "Together these used 2.1 vCPU-hours."]}}